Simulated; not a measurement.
{"formula": "AgBi5Nb4O18", "space_group": "Cm", "property": "elastic stiffness", "method": {"name": "r²SCAN, from the stresses under strains of about 1% with the atoms relaxed, at 0 K", "program": "dft", "known_error": "In our tests of r²SCAN on semiconductors and insulators without moments, the bulk modulus was typically 6% from the measured one (167 crystals), and the shear modulus 4%, mostly too high (57)."}, "notes": ["The constants are the independent ones, in Voigt's notation, with x along a and y in the plane of a and b.", "The first three moduli are a polycrystal's, as Hill's means of Reuss's and Voigt's bounds, and they give the sound speeds and the Debye temperature. The hydrostatic bulk modulus is a single crystal's, in the limit of zero pressure. The minimum conductivity is Cahill's estimate of what vibrations alone would carry in the same solid fully disordered, at high temperature, and isn't the crystal's.", "An elastically stable crystal can still have unstable vibrations.", "The values leave out spin–orbit coupling.", "The remaining notes are on the crystal's structure and ground state.", "r²SCAN puts Cu's and Ag's filled d levels too high, so such a compound's gap is typically 0.8 to 1.5 eV too narrow, and can close.", "With spin–orbit coupling a gap in r²SCAN is usually too narrow, so it needn't be nearer the real one than the gap without."], "structure": {"cell": {"a": 5.502, "b": 25.062, "c": 5.548, "beta": 90.82}, "sites": [["Ag", "2a", 0.0002, 0, -0.0003], ["Bi", "2a", 0.4825, 0, 0.538], ["Bi", "4b", 0.0414, 0.3008, 0.5609], ["Bi", "4b", 0.4865, 0.2999, 0.0598], ["Nb", "4b", 0.0022, 0.0837, 0.4867], ["Nb", "4b", 0.5, 0.0849, 0.9927], ["O", "2a", 0.0877, 0, 0.4424], ["O", "2a", 0.4477, 0, 0.9347], ["O", "4b", 0.0815, 0.3434, 0.9502], ["O", "4b", 0.222, 0.0917, 0.1744], ["O", "4b", 0.2238, 0.4317, 0.2484], ["O", "4b", 0.2465, 0.2506, 0.2743], ["O", "4b", 0.2783, 0.2494, 0.7763], ["O", "4b", 0.2974, 0.4339, 0.7417], ["O", "4b", 0.3153, 0.0841, 0.6621], ["O", "4b", 0.4452, 0.343, 0.4717]], "relaxed_in": "r²SCAN", "starting_structure": "a calculated one from the Materials Project"}, "values": {"bulk_modulus_GPa": 67.3, "shear_modulus_GPa": 49.6, "young_modulus_GPa": 119, "poisson_ratio": 0.2, "elastically_stable": true, "elastic_constants_GPa": {"C11": 171, "C12": 48.5, "C13": 22.1, "C22": 113, "C23": 30.0, "C33": 135, "C44": 47.3, "C55": 39.7, "C66": 61.4, "C15": 14.6, "C25": 7.3, "C35": 5.8, "C46": -2.5}, "density_g_per_cm3": 7.87, "hydrostatic_bulk_modulus_GPa": 65.5, "bulk_modulus_bounds_GPa": [65.5, 69.0], "shear_modulus_bounds_GPa": [48.2, 51.0], "universal_anisotropy_index": 0.35, "bulk_over_shear_modulus": 1.36, "young_moduli_along_x_y_z_GPa": [147, 95.4, 127], "linear_compressibilities_along_x_y_z_per_TPa": [3.71, 5.96, 5.61], "longitudinal_sound_speed_km_per_s": 4.12, "transverse_sound_speed_km_per_s": 2.51, "mean_sound_speed_km_per_s": 2.77, "debye_temperature_K": 345, "minimum_lattice_thermal_conductivity_W_per_m_K": 0.89}, "ground_state": {"method": "r²SCAN", "program": "dft", "energy_above_hull_meV_per_atom": 10, "magnetic_order": "none"}, "run_times": {"this_property": ["r²SCAN relaxation in a fixed cell for the elastic constants, 9 runs (28 atoms, 60 k-points): from 48 s (4 steps) to 3.5 min (10 steps) on 16 vCPUs, summing to 20 min."]}}